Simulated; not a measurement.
{"formula": "RbAgCdS2", "space_group": "Cmme", "property": "effective masses", "method": {"name": "r²SCAN+rVV10 without spin–orbit coupling or phonons, as the bare bands' conductivity masses, averaged over each edge's carriers at 300 K", "program": "The DFT code and BoltzTraP2 26.3.1", "known_error": "In our tests against HSE06 with spin–orbit coupling, r²SCAN's mean masses were 8% off for the electrons of 12 semiconductors and 13% off for the holes of nine, which were mostly too light."}, "notes": ["A carrier's mass is the harmonic mean over directions.", "The distance to the next band is the least at one k-point, among the states within 0.1 eV of the edge.", "Coordinates of k are in the reciprocal axes of the conventional cell.", "The remaining notes are on the crystal's structure and ground state.", "r²SCAN+rVV10 puts Cu's and Ag's filled d levels too high, so such a compound's gap is typically 0.6 to 1.1 eV too narrow, and can close."], "caution": "The crystal's structure or ground state is in some doubt; see the notes after the results.", "values": {"electron_mass_mₑ": 0.39, "electron_masses_by_direction_mₑ": {"along b": 0.27, "along a": 0.42, "along c": 0.61}, "electron_density_of_states_mass_mₑ": 0.4, "effective_density_of_conduction_states_at_300_K_per_cm3": 6.4e+18, "conduction_bottom_at": "Γ", "distance_to_the_next_conduction_band_eV": 0.6, "hole_mass_mₑ": 1.0, "hole_masses_by_direction_mₑ": {"along b": 0.56, "along a": 1.2, "along c": 2.6}, "hole_density_of_states_mass_mₑ": 1.1, "effective_density_of_valence_states_at_300_K_per_cm3": 3.1e+19, "valence_top_at": "zone-boundary point k = (0, 0, 0.5)", "distance_to_the_next_valence_band_eV": 0.36}, "structure": {"cell": {"a": 6.255, "b": 13.939, "c": 5.977}, "sites": [["Rb", "4g", 0, 0.25, 0.2359], ["Ag", "4c", 0, 0, 0], ["Cd", "4b", 0.25, 0, 0.5], ["S", "8m", 0, 0.1166, 0.7136]], "relaxed_in": "r²SCAN+rVV10", "starting_structure": "a calculated one from the Alexandria database"}, "ground_state": {"method": "r²SCAN+rVV10", "program": "dft", "energy_above_hull_meV_per_atom": 9, "magnetic_order": "none"}, "notes_on_the_results": {"notes": ["The remaining notes are on the crystal's structure and ground state.", "The crystal's relaxation moved far from the starting structure.", "The crystal's relaxation began in space group P2/c with 10 atoms in the primitive cell, and ended within 0.03 Å of the higher symmetry of space group Cmme."]}, "run_times": {"this_property": ["r²SCAN+rVV10 single point with band energies, 6 runs (10 atoms, 36 k-points): from 8 s (bands at 70 k-points) to 21 s (bands at 256 k-points) on 16 vCPUs (Intel Xeon), summing to 81 s.", "BoltzTraP2, band interpolation and Boltzmann transport (10 atoms, 4 bands, 625 irreducible k-points): 23 s on 4 vCPUs (Intel Xeon).", "Together these used 23 vCPU-minutes."]}}